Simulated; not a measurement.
{"formula": "Sc2Zn3Ge3", "space_group": "Pmmm", "property": "orbital make-up of the electronic states", "method": {"name": "r²SCAN, with Löwdin's projections of the states", "program": "our DFT code", "known_error": "In our tests on 61 crystals, our DFT code and VASP agreed within 0.05 eV on a centre and 1 point on a share nine times in ten, but another choice of orbitals often changes a share by 10 to 60% of itself, and typically moves a centre by 0.1 eV, or by 0.3 for an early metal's d and 0.7 for a metal's p."}, "notes": ["Our DFT code projects the states on free atoms' orbitals, made orthogonal by Löwdin's method, and our own script averages over energy, so counts and shares are approximate.", "A shell's centre is the mean energy of the middle 80% of its filled states, over all its element's atoms, and its marks are the means around their 10% and 90% points. Its count includes its share of the bonds, so a formally empty shell has one too.", "In our tests against measurement (in arXiv:1505.05245 and arXiv:2007.11150), r²SCAN put the d states of Zn and Cd 1.6 to 3.2 eV too high.", "Energies are from the Fermi level, and states are counted down to −17 eV. A shell may have gaps between its marks, so its centre is a mean and needn't be a level. Weight in a distant band can pull a mark far out, and the centre too.", "Densities of states are of both spins, and are converged to about 5%, except beside narrow peaks and in dips. Those at the Fermi level are averaged over about 0.1 eV, so beside a steep edge they take in its tail.", "The rest of the states lies in shells that aren't named, such as most elements' outer s, or in no orbital, as between the atoms. Most metals' empty p shells aren't projected on, so their neighbours' counts and shares take in part of that weight.", "The d shell of Sc is wide enough to take in part of the neighbours' states, so its weight in the filled states and at the Fermi level can be too high."], "structure": {"cell": {"a": 4.048, "b": 4.185, "c": 7.87}, "sites": [["Sc", "2q", 0, 0, 0.257], ["Zn", "1e", 0, 0.5, 0], ["Zn", "2t", 0.5, 0.5, 0.2384], ["Ge", "1b", 0.5, 0, 0], ["Ge", "1d", 0.5, 0, 0.5], ["Ge", "1g", 0, 0.5, 0.5]], "relaxed_in": "r²SCAN", "starting_structure": "a calculated one from the Alexandria database"}, "values": {"filled_shells": {"Sc 3d": {"electrons_per_atom": 2.3, "centre_eV": -2.4, "lower_mark_eV": -7.0, "upper_mark_eV": -0.4}, "Zn 3d": {"electrons_per_atom": 10.0, "centre_eV": -7.74, "lower_mark_eV": -8.1, "upper_mark_eV": -7.4}, "Ge 4s": {"electrons_per_atom": 1.6, "centre_eV": -8.8, "lower_mark_eV": -11.2, "upper_mark_eV": -3.7}, "Ge 4p": {"electrons_per_atom": 3.2, "centre_eV": -3.61, "lower_mark_eV": -7.8, "upper_mark_eV": -1.1}}, "states_at_the_fermi_level_per_eV_per_atom": 0.33, "mean_states_per_eV_per_atom_in_ranges_from_the_fermi_level": {"−1.5 to 0 eV": 0.33, "−0.3 to 0 eV": 0.36, "0 to 0.3 eV": 0.35, "0 to 1.5 eV": 0.41}, "shares_at_the_fermi_level_percent": {"Sc 3d": 44, "Ge 4p": 26, "Ge 4s": 5, "Zn 3d": 1, "the rest": 24}, "states_at_the_fermi_level_per_eV_per_atom_of_its_element": {"Sc 3d": 0.59, "Zn 3d": 0.009, "Ge 4s": 0.047, "Ge 4p": 0.23}}, "ground_state": {"method": "r²SCAN", "program": "our DFT code", "energy_above_hull_meV_per_atom": 79, "magnetic_order": "none"}, "notes_on_the_results": {"notes": ["Within 1.5 eV of the Fermi level the density of states, per eV and atom and averaged over about 0.1 eV, is highest (0.51) at +1.15 eV. Within 1.5 eV of the Fermi level it is lowest (0.24) at −0.95 eV."]}, "run_times": {"this_property": ["Our DFT code, r²SCAN single point with density of states (8 atoms, 405 k-points, 2,304-point k-mesh for the density of states): 19 s on 16 vCPUs (AMD EPYC)."]}}